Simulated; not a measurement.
{"formula": "LaBe13", "space_group": "Fm-3c", "property": "plasma frequency and Fermi velocity", "method": {"name": "r²SCAN", "program": "The DFT code and BoltzTraP2 26.3.1", "known_error": "In our tests on 28 metals, its plasma frequencies missed the measured ones by 13% in the median and were mostly too high, most of all in the magnets Fe and FeSn, at 1.7 and 2.6 times the measured."}, "notes": ["BoltzTraP2 interpolated the bands from 1240 irreducible k-points. The sums over the Fermi surface are at 300 K, without spin–orbit coupling. The plasma frequency is Drude's, unscreened. All electrons are taken to have one mean free path λ, which isn't calculated. Correlations that make electrons heavier are left out."], "values": {"plasma_frequency_eV": 3.94, "rms_fermi_velocity_1e5_m_per_s": 5.51, "resistivity_times_mean_free_path_1e-16_ohm_m2": 18.9}, "structure": {"cell": {"a": 10.408}, "sites": [["La", "8a", 0.25, 0.25, 0.25], ["Be", "8b", 0, 0, 0], ["Be", "96i", 0, 0.1117, 0.175]], "relaxed_in": "r²SCAN", "starting_structure": "a calculated one from the Materials Project"}, "ground_state": {"method": "r²SCAN", "program": "dft", "energy_above_hull_meV_per_atom": 0, "magnetic_order": "none"}, "run_times": {"this_property": ["r²SCAN single point with band energies, 11 runs (28 atoms, 6×6×6 k-mesh): from 6 s (bands at 20 k-points) to 39 s (bands at 1,240 k-points) on 16 vCPUs (AMD EPYC), summing to 3.0 min.", "BoltzTraP2, band interpolation and Boltzmann transport, 6 runs (28 atoms, 6 bands): from 7 s (35 irreducible k-points) to 26 s (1,240 irreducible k-points) on 4 vCPUs (Intel Xeon), summing to 65 s.", "Together these used 52 vCPU-minutes."]}}